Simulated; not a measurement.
{"formula": "La2Be2GeO7", "space_group": "P-42_1m", "property": "Seebeck coefficient against doping and temperature", "of": {"carriers": "holes"}, "method": {"name": "Boltzmann equation at a constant relaxation time, on r²SCAN's bands with spin–orbit coupling", "program": "The DFT code and BoltzTraP2 26.3.1", "known_error": "In our only tests with gaps over 1 eV in r²SCAN, on three oxides and TiCoSb, whose gaps reach 2.2 eV, it fell short of all 14 measured coefficients, typically by a third."}, "notes": ["BoltzTraP2 interpolated the bands from 56 k-points that symmetry leaves distinct, and misses further points near the edges by about 2 meV.", "Each mass is that of one parabolic band with as many holes and the same conductivity or Seebeck coefficient.", "The values without an axis are for grains of all orientations side by side.", "While one sign of carrier conducts, the coefficient depends on how the relaxation time changes with energy, and not on its length. The second set of values has scattering in proportion to the density of states, which in doped crystals missed measurements by more, nearly always falling short, and sometimes had the wrong sign.", "The highest power factor is sought among the dopings of 10¹⁷ to 10²¹ per cm³ that give the coefficient the carriers' own sign, and leave the Fermi level within 0.5 eV of the gap.", "Doping only moves the Fermi level in the static crystal's bands, which is crude at 10²¹ per cm³. Phonon drag and polarons are left out, and whether the crystal can be so doped or so heated isn't calculated.", "The remaining notes are on the crystal's structure and ground state.", "The gap in r²SCAN is typically 20 to 30% too narrow, by our tests."], "structure": {"cell": {"a": 7.682, "c": 4.959}, "sites": [["La", "4e", 0.1608, 0.6608, 0.498], ["Be", "4e", 0.3672, 0.8672, 0.0372], ["Ge", "2a", 0, 0, 0], ["O", "2c", 0, 0.5, 0.8357], ["O", "4e", 0.3577, 0.8577, 0.7191], ["O", "8f", 0.077, 0.1735, 0.803]], "relaxed_in": "r²SCAN", "starting_structure": "a measured one from the Crystallography Open Database"}, "values": {"net_doping_per_cm3": [1e+18, 1e+19, 1e+20, 1e+21], "seebeck_coefficient_microvolt_per_K": {"300 K": [610, 413, 222, 71], "600 K": [700, 502, 306, 124], "900 K": [754, 556, 358, 169]}, "seebeck_coefficient_with_scattering_by_density_of_states_microvolt_per_K": {"300 K": [550, 352, 166, 24], "600 K": [641, 443, 247, 67], "900 K": [700, 502, 304, 115]}, "seebeck_coefficient_by_axis_microvolt_per_K": {"a": {"300 K": [613, 416, 225, 72], "600 K": [704, 506, 309, 128], "900 K": [760, 562, 364, 175]}, "c": {"300 K": [604, 407, 216, 68], "600 K": [692, 494, 297, 113], "900 K": [740, 542, 344, 151]}}, "conductivity_over_relaxation_time_1e18_per_ohm_m_s": {"300 K": [0.01, 0.1, 0.97, 7.6], "600 K": [0.0072, 0.071, 0.69, 5.4], "900 K": [0.0047, 0.046, 0.45, 3.7]}, "conductivity_over_relaxation_time_by_axis_1e18_per_ohm_m_s": {"a": {"300 K": [0.01, 0.1, 1.0, 8.1], "600 K": [0.0075, 0.075, 0.73, 5.8], "900 K": [0.005, 0.05, 0.49, 4.1]}, "c": {"300 K": [0.0096, 0.095, 0.91, 6.7], "600 K": [0.0064, 0.064, 0.62, 4.6], "900 K": [0.004, 0.04, 0.39, 3.1]}}, "fermi_level_below_the_valence_band_top_eV": {"300 K": [-0.12, -0.06, 0.01, 0.12], "600 K": [-0.31, -0.19, -0.06, 0.08], "900 K": [-0.53, -0.35, -0.17, 0.03]}, "conductivity_mass_in_electron_masses": {"300 K": [2.8, 2.8, 2.9, 3.7], "600 K": [3.9, 4.0, 4.1, 5.2], "900 K": [6.1, 6.1, 6.2, 7.5]}, "seebeck_mass_in_electron_masses": {"300 K": [2.5, 2.5, 2.5, 2.4], "600 K": [2.5, 2.5, 2.5, 2.3], "900 K": [2.5, 2.5, 2.5, 2.4]}, "highest_power_factor_over_relaxation_time_1e10_W_per_m_K2_s": {"300 K": 5.6, "600 K": 9.5, "900 K": 11}, "doping_at_that_power_factor_per_cm3": {"300 K": 3e+20, "600 K": 5e+20, "900 K": 8e+20}, "seebeck_coefficient_at_that_power_factor_microvolt_per_K": {"300 K": 146, "600 K": 178, "900 K": 190}, "gap_of_these_bands_eV": 4.9}, "ground_state": {"method": "r²SCAN", "program": "dft", "energy_above_hull_meV_per_atom": 0, "magnetic_order": "none"}, "notes_on_the_results": {"notes": ["The bands have a gap of 4.90 eV, against a gap of 4.91 eV without spin–orbit coupling. r²SCAN puts empty f bands too low and filled ones too high, so these results would be unreliable if the narrow f bands of La lay near a band edge, which this calculation doesn't tell.", "Within 0.3 eV of their top, the valence bands have maxima at Γ (one valley), at X (2 valleys, in one spin–orbit branch, 0.20 eV lower), at A (one valley, 0.25 eV lower) and at Z (one valley, in one spin–orbit branch, 0.28 eV lower). Valleys with a barrier of under 15 meV between them count as one. Where the coupling parts the spins, a valley that is named for a point may lie beside it."]}, "run_times": {"this_property": ["r²SCAN+SOC single point with band energies, 3 runs (24 atoms, 45 k-points): from 44 s (bands at 24 k-points) to 69 s (bands at 39 k-points) on 16 vCPUs (Intel Xeon), summing to 2.6 min.", "BoltzTraP2, band interpolation and Boltzmann transport (24 atoms, 70 bands, 56 irreducible k-points): 8 s on 4 vCPUs (AMD EPYC).", "BoltzTraP2, band interpolation and search for valleys (24 atoms, 70 bands, 56 irreducible k-points): 1 s on 4 vCPUs (AMD EPYC).", "Together these used 43 vCPU-minutes."]}}